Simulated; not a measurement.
{"formula": "BeGeN2", "space_group": "Pna2_1", "property": "electronic permittivity and Born charges", "method": {"name": "HSE06 perturbation theory, with the ions held, on the structure from r²SCAN", "program": "dft", "known_error": "In our tests of HSE06 on 19 crystals without moments, the electronic permittivity was typically 2% from the measured one, and at worst 35% too low."}, "notes": ["The indices and the reflectance, at normal incidence, hold well below the gap and above the vibrations, and the polarisability is by Clausius and Mossotti's relation. A single permittivity is a mean over directions, and the single index and the reflectance follow from the mean electronic permittivity. The principal indices are listed lowest first, and the birefringence is their spread.", "Tensors have x along a and y in the plane of a and b, and a Born tensor is that of the atom at its site's listed position, with a row for each direction of the field. An element's sites are numbered in the structure's order.", "The structure's stability wasn't tested in HSE06.", "The remaining notes are on the crystal's structure and ground state.", "The gap in r²SCAN is typically 20 to 30% too narrow, by our tests."], "structure": {"cell": {"a": 5.144, "b": 5.906, "c": 4.837}, "sites": [["Be", "4a", 0.0803, 0.1251, 0], ["Ge", "4a", 0.09, 0.6245, -0.0002], ["N", "4a", 0.0739, 0.1171, 0.366], ["N", "4a", 0.0892, 0.6326, 0.3856]], "relaxed_in": "r²SCAN", "starting_structure": "a calculated one from the Materials Project"}, "values": {"electronic_permittivity": 4.79, "refractive_index": 2.19, "principal_refractive_indices": [2.168, 2.184, 2.216], "birefringence": 0.049, "reflectance_below_the_gap": 0.139, "electronic_polarisability_Å3_per_formula_unit": 4.9, "electronic_permittivity_tensor": [[4.77, 0, 0], [0, 4.7, 0], [0, 0, 4.91]], "born_charges_e": [{"site": "Be", "mean": 1.74, "tensor": [[1.68, 0.18, 0.07], [-0.09, 1.77, 0.18], [-0.1, -0.16, 1.77]]}, {"site": "Ge", "mean": 3.15, "tensor": [[3.17, -0.32, -0.05], [0.15, 2.99, -0.29], [0.16, 0.25, 3.31]]}, {"site": "N1", "mean": -2.45, "tensor": [[-2.54, 0.06, 0], [0.18, -2.38, -0.01], [0.05, 0.01, -2.43]]}, {"site": "N2", "mean": -2.45, "tensor": [[-2.31, 0.07, 0.06], [-0.11, -2.37, 0.12], [0.05, 0.12, -2.65]]}]}, "ground_state": {"method": "r²SCAN", "program": "dft", "energy_above_hull_meV_per_atom": 0, "magnetic_order": "none"}, "run_times": {"this_property": ["HSE06 single point (16 atoms, 3×3×3 k-mesh): 13 s on 16 vCPUs (AMD EPYC).", "HSE06 DFPT permittivity and Born charges with their ground state (16 atoms, 3×3×3 k-mesh, 4×4×4 k-mesh for the field's response in a reduced basis, 18-point k-mesh for the exact exchange in that response): 21 min on 16 vCPUs (AMD EPYC).", "Together these used 5.8 vCPU-hours."]}}